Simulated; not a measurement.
{"formula": "K2Ti2Se5", "space_group": "C2/c", "property": "effective masses", "method": {"name": "r²SCAN+rVV10 without spin–orbit coupling or phonons, as the bare bands' conductivity masses, averaged over each edge's carriers at 300 K", "program": "The DFT code and BoltzTraP2 26.3.1", "known_error": "In our tests against HSE06 with spin–orbit coupling, r²SCAN's mean masses were 8% off for the electrons of 12 semiconductors and 13% off for the holes of nine, which were mostly too light."}, "notes": ["A carrier's mass is the harmonic mean over directions.", "The distance to the next band is the least at one k-point, among the states within 0.1 eV of the edge.", "Coordinates of k are in the reciprocal axes of the conventional cell.", "The remaining notes are on the crystal's structure and ground state.", "The gap in r²SCAN+rVV10 is typically 20 to 30% too narrow, by our tests."], "structure": {"cell": {"a": 10.84, "b": 7.639, "c": 12.282, "beta": 108.1}, "sites": [["K", "8f", 0.2202, 0.1595, 0.3136], ["Ti", "8f", 0.097, 0.3461, 0.9419], ["Se", "4e", 0, 0.799, 0.25], ["Se", "8f", 0.0178, 0.3704, 0.1116], ["Se", "8f", 0.1903, 0.0476, 0.0363]], "relaxed_in": "r²SCAN+rVV10", "starting_structure": "a calculated one from the Open Quantum Materials Database"}, "values": {"electron_mass_mₑ": 1.6, "electron_masses_by_direction_mₑ": {"along b": 1.1, "along [10−1]": 1.4, "at 8° from [101]": 3.9}, "electron_density_of_states_mass_mₑ": 1.9, "effective_density_of_conduction_states_at_300_K_per_cm3": 6.3e+19, "conduction_bottom_at": "zone-boundary point k = (1, 0, 0)", "distance_to_the_next_conduction_band_eV": 0.03, "hole_mass_mₑ": 2.0, "hole_masses_by_direction_mₑ": {"at 17° from [10−1]": 1.6, "along b": 1.6, "at 9° from [101]": 4.8}, "hole_density_of_states_mass_mₑ": 3.1, "effective_density_of_valence_states_at_300_K_per_cm3": 1.4e+20, "valence_top_at": "Γ", "distance_to_the_next_valence_band_eV": 0.0}, "ground_state": {"method": "r²SCAN+rVV10", "program": "dft", "energy_above_hull_meV_per_atom": 23, "magnetic_order": "none"}, "run_times": {"this_property": ["r²SCAN+rVV10 single point with band energies, 6 runs (18 atoms, 24 k-points): from 10 s (bands at 33 k-points) to 78 s (bands at 320 k-points) on 16 vCPUs (Intel Xeon), summing to 4.9 min.", "r²SCAN+rVV10 single point with band energies (18 atoms, 24 k-points, bands at 1 k-point): 22 s on 4 vCPUs (Intel Xeon).", "BoltzTraP2, band interpolation and Boltzmann transport (18 atoms, 9 bands, 566 irreducible k-points): 14 s on 4 vCPUs (AMD EPYC).", "Together these used 80 vCPU-minutes."]}}